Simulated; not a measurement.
{"formula": "Bi4GeTe7", "space_group": "P-3m1", "property": "relaxed structure and ground state", "method": {"name": "BLYP", "program": "dft", "in_general": "The crystal is relaxed with density functional theory in a plane-wave PAW code, using BLYP, a GGA functional, with spin. DFT starts from a learned potential's guess (PET-MAD or PET-OMat) where that lies near the starting structure, and from the starting structure too where the guess goes far. A few collinear magnetic orders are tried wherever a moment survives, and the relaxation keeps the starting symmetry unless such an order lowers it. All this is at 0 K, for perfectly ordered crystals, without zero-point energy, spin–orbit coupling, a Hubbard U or long-range dispersion forces.", "caveats": ["Spin–orbit coupling, which is left out, may narrow or close this gap. In our tests on 266 insulators with bismuth, pooled over methods from PBE and r²SCAN to hybrids and G₀W₀, it took 0.45 eV off the gap in the median, and up to 1.7.", "The real crystal has Ge and Bi partly mixed. This is an ordered model of it."]}, "caution": "Some of these results are doubtful; see the notes after them.", "structure": {"cell": {"a": 4.532, "c": 38.2}, "sites": [["Bi", "2d", "1/3", "2/3", 0.1016], ["Bi", "2d", "1/3", "2/3", 0.4444], ["Ge", "1a", 0, 0, 0], ["Te", "1b", 0, 0, 0.5], ["Te", "2c", 0, 0, 0.1466], ["Te", "2d", "1/3", "2/3", 0.6006], ["Te", "2d", "1/3", "2/3", 0.9548]], "relaxed_in": "BLYP", "starting_structure": "a calculated one from the Materials Project", "before_relaxation": {"space_group": "P-3m1", "cell": {"a": 4.383, "c": 24.914}, "sites": [["Bi", "2d", "1/3", "2/3", 0.1505], ["Bi", "2d", "1/3", "2/3", 0.4173], ["Ge", "1a", 0, 0, 0], ["Te", "1b", 0, 0, 0.5], ["Te", "2c", 0, 0, 0.2199], ["Te", "2d", "1/3", "2/3", 0.652], ["Te", "2d", "1/3", "2/3", 0.9335]]}}, "values": {"volume_Å3_per_atom": 56.63, "density_g_per_cm3": 4.4, "formation_energy_eV_per_atom": -0.198, "band_gap_eV": 0.73, "least_direct_gap_eV": 1.07, "magnetic_order": "none"}, "notes_on_the_results": {"notes": ["Relaxed Bi₄GeTe₇: space group P-3m1, 12 atoms in the primitive cell, 56.63 Å³ per atom, 4.40 g/cm³", "Neighbours: Bi1 and Bi2 have 6 Te at 3.13 to 3.39 Å [BiTe₆ octahedron, angles 84 to 93°]. Ge has 6 Te at 3.14 Å [GeTe₆ octahedron]. Te1 has 6 Bi at 3.37 Å. Te2 and Te3 have 3 Bi at 3.13 Å. Te4 has 3 Ge at 3.14 Å and 3 Bi at 3.39 Å.", "The strongest bonds, judged by their lengths, form layers.", "DFT ends in this structure from a learned potential's guess, which lay near the starting structure.", "Formation energy: −0.198 eV per atom, from rhombohedral Bi (space group R-3m), Ge (space group Fd-3m) and trigonal Te (space group P3_121).", "Magnetism: no moments survive from a start with parallel spins.", "Band gap (BLYP): 0.73 eV, indirect, from a point near k = (0.11, 0.13, 0.23) to A. The least direct gap is 1.07 eV, at A. Spin–orbit coupling, which is left out, may narrow or close this gap. In our tests on 266 insulators with bismuth, pooled over methods from PBE and r²SCAN to hybrids and G₀W₀, it took 0.45 eV off the gap in the median, and up to 1.7. Here k is in the reciprocal axes of the conventional cell."], "on_the_method": {"caveats": ["Its layers, chains or molecules are all but unbound in this functional, so its volume probably depends on where the relaxation stopped."]}}, "run_times": {"this_calculation": ["BLYP single point (12 atoms, 27 k-points, spin-polarised): 9 s on 4 vCPUs (AMD EPYC).", "BLYP relaxation, 2 runs (12 atoms): 15 s (49 k-points, cell with vacuum, 2 steps) and 2.4 min (98 k-points, 27 steps) on 4 vCPUs (AMD EPYC).", "BLYP relaxation (12 atoms, 64 k-points, cell with vacuum, 4 steps): 16 s on 16 vCPUs (AMD EPYC).", "BLYP single point with band energies, 4 runs (12 atoms, 49 k-points, cell with vacuum): from 15 s (bands at 14 k-points) to 27 s (bands at 38 k-points) on 4 vCPUs (AMD EPYC), summing to 72 s.", "Together these used 20 vCPU-minutes."]}}